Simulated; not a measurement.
{"material": "amorphous SiO₂/largely crystalline HfO₂ with an oxide layer of 50% Gd and 50% Ta", "family": "dipole layers between amorphous silica and largely crystalline hafnia", "design": {"dopant": "Gd", "codopant": "Ta", "share": 50}, "added_cations_1e14_per_cm2": {"Gd": 3.63, "Ta": 3.63}, "method": "Learned potentials made this structure. NEP89 quenched the two films, and PET-MAD relaxed them, and then, with every mass set to 25 u, melted the middle of the stack at 5000 K, held it at 3200 K for 4.5 ps, cooled it to 1400 K in 9 ps and then to 100 K, and relaxed it. r²SCAN in VASP at 420 eV (PAW, Γ point, dipole correction) then relaxed it for up to 12 steps, towards 0.12 eV/Å. Atoms tagged 0 stayed where the potentials put them, and those tagged 2 moved as one body. A threshold shift is the vacuum step of a blank, which is the same stack with a layer of HfO₂, less this stack's. The learned potential is poor for open 4f shells, so it melted Y in place of Gd, and only the DFT relaxation tells the two apart. There Gd is trivalent, with its 4f electrons held in the core, so their levels are left out of the gap. Our DFT code has no PAW file of Eu, Gd or Yb with 4f in the core, so VASP calculated these cells. The undoped ones are our DFT code's.", "check_against_measurements": "This method missed its check: for six elements, differences between mean shifts were 0.32 V off, where 0.25 was allowed and predicting no change gives 0.44. That supports a large change's direction, and not its size. The other quantities are unchecked. Measured with Gd alone, in other stacks: about −0.35 V from a cap of unknown dose, though +0.11 V without the gate's silicon overlayer (Caraveo-Frescas et al., Applied Physics Letters, 2012).", "limits": "There is no silicon channel, gate metal or fixed charge, and the layer was put at the interface by hand. The potentials have no explicit long-range electrostatics. PET-MAD's energies favour large dipoles more than r²SCAN's do, so it probably exaggerates differences between layers. The slab's free faces can set its gap. The melt's height is fixed by an assumed volume for each oxide, which the added thickness mostly repeats.", "note": "This is one small glass. Its step scatters from glass to glass by 0.6 to 1.2 V, depending on the layer, so only the mean of many is a prediction. A state's shares are of its weight inside VASP's PAW spheres, and another division would give other shares.", "zero_of_the_shifts": "The blank only adds HfO₂ to HfO₂, which should shift nothing, yet its vacuum step lies 0.26 ± 0.05 V from that of the stack with no layer, for an unknown cause. So the zero of these shifts is unsure by about that much, and those from the blank were mostly more negative than the measured ones. This layer's mean shift is negative from the blank and positive from the stack with no layer, so the calculation doesn't show which way it moves a threshold.", "threshold_shift_of_all_cells_V": {"mean": -0.164, "standard_error": 0.07, "cells": 128, "mean_from_the_stack_with_no_layer": 0.1}, "r2SCAN": {"vacuum_step_hafnia_less_silica_eV": -0.986, "slab_gap_eV": 4.088, "highest_filled_state_shares": {"O": 0.89, "Si": 0.0, "Hf": 0.1, "Gd": 0.0, "Ta": 0.0}, "lowest_empty_state_shares": {"O": 0.14, "Si": 0.02, "Hf": 0.03, "Gd": 0.06, "Ta": 0.76}, "threshold_shift_V": 0.02, "largest_force_left_eV_per_angstrom": 0.432, "dopants": {"Gd": {"effective_coordination_number": 4.99, "oxygen_bond_angstrom": 2.276, "share_of_its_oxygens_on_Si": 0.41, "share_of_its_oxygens_on_Hf": 0.35}, "Ta": {"effective_coordination_number": 5.12, "oxygen_bond_angstrom": 1.958, "share_of_its_oxygens_on_Si": 0.29, "share_of_its_oxygens_on_Hf": 0.48}}, "Si_O_Si_bridges": 43, "oxygens_on_one_Si": 10, "O_O_bonds": 0}, "HSE06_on_that_structure": {"slab_gap_eV": 5.114}, "structure_from_the_learned_potentials": {"cell_angstrom": [10.5, 10.5, 29.0], "elements": "O Si Si Si O O O Si O O O O O O O Si O O Si Si O O Si O O Si O O Si O Si O Si O Si O O O Si O O O O O Si Si O O O Si O O O O Si O O Si O O O O O Si O Si O Si Si Si O O O O Hf O O O Hf Hf O Hf O Hf Hf O O Hf O O O O Hf O O O O Hf Hf O O O Hf O O Hf O O O O Hf O Hf Hf O O Hf Hf Hf O O O O O O O O O Hf O O Hf Hf Hf Hf O O O O Hf O O O O Gd Ta O Ta O O Gd O O O O O Gd O O O O Ta O O O O Ta Gd", "tags": "000101011001010100111011011100010111100000010000100101010111101011000101121212111112222212121112122222221121222112121211212212111121221211222111111111111111111111111111", "positions_angstrom": [[7.743, 0.365, 5.355], [9.655, 6.299, 7.974], [7.18, 1.645, 6.23], [8.488, 6.114, 10.684], [1.966, 5.513, 5.557], [2.921, 3.939, 9.578], [10.245, 7.582, 7.189], [2.146, 9.047, 10.091], [2.718, 10.379, 10.798], [6.762, 8.245, 5.16], [7.498, 1.3, 7.808], [9.727, 2.624, 9.514], [8.402, 5.485, 7.323], [5.567, 9.008, 11.599], [0.429, 5.288, 7.895], [8.966, 3.29, 10.776], [3.124, 0.401, 6.581], [3.268, 7.054, 7.319], [10.063, 9.546, 11.53], [3.739, 3.708, 10.979], [6.974, 6.599, 10.935], [9.973, 4.476, 5.603], [5.486, 5.978, 10.866], [4.702, 6.627, 12.132], [5.882, 6.712, 7.148], [2.279, 4.514, 13.749], [8.477, 9.145, 11.759], [7.128, 10.237, 9.938], [1.796, 0.036, 7.451], [5.55, 1.588, 6.03], [4.544, 6.226, 7.906], [0.678, 8.602, 10.719], [3.195, 3.532, 7.998], [9.239, 6.835, 9.445], [2.691, 1.278, 11.546], [2.656, 1.123, 13.154], [1.381, 5.908, 13.485], [1.057, 1.199, 8.346], [6.973, 10.341, 8.357], [4.412, 6.795, 5.021], [4.245, 4.676, 7.524], [9.366, 8.758, 5.169], [4.045, 2.17, 8.106], [5.222, 4.385, 10.987], [7.913, 9.271, 5.75], [8.308, 4.665, 5.926], [7.144, 5.593, 5.122], [2.264, 9.379, 8.497], [4.026, 2.113, 11.173], [2.872, 6.86, 5.742], [5.365, 10.351, 7.999], [4.844, 6.419, 9.456], [7.734, 9.245, 7.398], [3.201, 7.978, 10.647], [6.051, 6.814, 5.536], [1.388, 2.015, 10.926], [7.751, 3.126, 5.9], [6.978, 9.833, 11.506], [10.041, 0.315, 10.518], [3.392, 8.767, 13.184], [0.243, 9.739, 13.011], [1.903, 3.441, 6.986], [9.332, 6.238, 12.08], [0.908, 4.65, 6.463], [2.87, 4.168, 12.264], [4.216, 8.159, 11.93], [0.64, 10.018, 6.48], [0.274, 8.526, 5.989], [4.538, 0.976, 7.148], [0.347, 1.509, 9.772], [1.712, 7.989, 5.351], [7.877, 2.386, 11.547], [6.892, 5.898, 18.843], [2.237, 5.805, 22.158], [10.284, 2.461, 19.819], [10.21, 2.31, 21.951], [8.615, 9.739, 19.006], [2.238, 9.306, 22.161], [4.772, 2.272, 19.795], [4.994, 5.751, 19.742], [8.893, 1.362, 14.226], [10.076, 5.891, 19.678], [6.01, 7.615, 20.398], [3.703, 9.304, 23.558], [6.368, 0.561, 22.456], [7.483, 2.312, 22.159], [4.955, 5.81, 21.974], [6.368, 7.559, 22.456], [0.957, 4.183, 20.199], [4.998, 0.558, 23.931], [6.114, 2.413, 18.225], [7.814, 4.061, 23.975], [10.372, 9.15, 19.847], [6.121, 3.96, 20.277], [1.221, 2.357, 18.378], [7.48, 9.311, 22.161], [0.883, 3.625, 14.096], [3.703, 2.304, 23.558], [8.96, 2.309, 23.539], [10.252, 7.56, 23.906], [7.812, 0.562, 23.974], [10.209, 5.809, 21.951], [3.702, 5.804, 23.556], [4.955, 9.31, 21.975], [8.885, 7.506, 20.403], [2.541, 0.784, 17.497], [2.555, 7.554, 23.974], [0.507, 0.543, 20.313], [2.555, 4.054, 23.974], [4.999, 7.556, 23.931], [1.123, 0.555, 22.439], [9.365, 7.227, 18.042], [4.54, 9.189, 19.967], [1.123, 4.054, 22.436], [3.596, 2.585, 17.703], [2.555, 0.554, 23.979], [8.422, 6.033, 16.606], [8.96, 5.808, 23.538], [2.381, 4.101, 18.594], [3.609, 3.961, 20.134], [10.254, 4.056, 23.907], [8.94, 4.14, 20.218], [10.251, 0.559, 23.907], [4.999, 4.058, 23.932], [3.61, 7.483, 19.548], [4.956, 2.311, 21.975], [6.16, 0.712, 20.308], [5.968, 9.319, 18.578], [7.6, 3.908, 18.699], [0.915, 7.492, 20.303], [2.238, 2.303, 22.16], [7.552, 7.87, 18.965], [1.123, 7.556, 22.436], [8.959, 9.309, 23.539], [7.215, 0.621, 18.462], [7.482, 5.81, 22.159], [1.503, 5.936, 18.218], [9.349, 4.77, 17.895], [7.813, 7.559, 23.973], [6.368, 4.06, 22.457], [10.208, 9.309, 21.951], [4.082, 8.023, 17.06], [8.67, 2.025, 18.688], [5.871, 2.268, 14.494], [1.484, 8.038, 13.932], [2.345, 7.634, 17.718], [6.883, 0.057, 16.61], [9.884, 4.929, 13.406], [8.257, 4.596, 10.192], [10.069, 3.728, 11.872], [4.646, 0.345, 14.067], [7.045, 7.658, 16.801], [1.626, 7.77, 16.024], [7.053, 4.515, 16.646], [4.181, 5.153, 17.959], [3.373, 4.392, 14.905], [5.007, 3.719, 16.276], [1.614, 9.302, 18.347], [4.137, 0.096, 16.294], [1.396, 0.752, 15.942], [9.48, 6.053, 14.933], [5.674, 9.054, 16.436], [5.675, 9.028, 14.633], [6.65, 0.469, 12.647], [3.665, 0.478, 19.429], [8.26, 3.967, 13.752], [7.494, 2.18, 13.442], [0.601, 1.336, 14.132]]}, "structure_after_r2SCAN": {"cell_angstrom": [10.5, 10.5, 29.0], "elements": "O Si Si Si O O O Si O O O O O O O Si O O Si Si O O Si O O Si O O Si O Si O Si O Si O O O Si O O O O O Si Si O O O Si O O O O Si O O Si O O O O O Si O Si O Si Si Si O O O O Hf O O O Hf Hf O Hf O Hf Hf O O Hf O O O O Hf O O O O Hf Hf O O O Hf O O Hf O O O O Hf O Hf Hf O O Hf Hf Hf O O O O O O O O O Hf O O Hf Hf Hf Hf O O O O Hf O O O O Gd Ta O Ta O O Gd O O O O O Gd O O O O Ta O O O O Ta Gd", "tags": "000101011001010100111011011100010111100000010000100101010111101011000101121212111112222212121112122222221121222112121211212212111121221211222111111111111111111111111111", "positions_angstrom": [[7.743, 0.365, 5.355], [9.655, 6.299, 7.974], [7.18, 1.645, 6.23], [8.491, 6.164, 10.638], [1.966, 5.513, 5.557], [2.919, 3.94, 9.564], [10.245, 7.582, 7.189], [2.143, 9.006, 10.075], [2.714, 10.333, 10.79], [6.762, 8.245, 5.16], [7.498, 1.3, 7.808], [9.731, 2.617, 9.423], [8.402, 5.485, 7.323], [5.515, 9.049, 11.616], [0.429, 5.288, 7.895], [9.016, 3.362, 10.658], [3.124, 0.401, 6.581], [3.268, 7.054, 7.319], [10.057, 9.5, 11.471], [3.797, 3.662, 10.914], [6.974, 6.617, 10.925], [9.973, 4.476, 5.603], [5.502, 5.963, 10.849], [4.721, 6.606, 12.12], [5.882, 6.712, 7.148], [2.35, 4.45, 13.668], [8.482, 9.041, 11.691], [7.128, 10.195, 9.923], [1.796, 0.036, 7.451], [5.55, 1.588, 6.03], [4.544, 6.226, 7.906], [0.667, 8.573, 10.655], [3.195, 3.532, 7.998], [9.217, 6.906, 9.402], [2.694, 1.259, 11.474], [2.714, 1.135, 13.077], [1.522, 5.868, 13.385], [1.057, 1.199, 8.346], [6.973, 10.341, 8.357], [4.412, 6.795, 5.021], [4.245, 4.676, 7.524], [9.366, 8.758, 5.169], [4.045, 2.17, 8.106], [5.27, 4.36, 10.941], [7.913, 9.271, 5.75], [8.308, 4.665, 5.926], [7.144, 5.593, 5.122], [2.264, 9.379, 8.497], [4.044, 2.056, 11.048], [2.872, 6.86, 5.742], [5.365, 10.351, 7.999], [4.85, 6.415, 9.452], [7.734, 9.245, 7.398], [3.203, 7.934, 10.612], [6.051, 6.814, 5.536], [1.357, 1.972, 10.912], [7.751, 3.126, 5.9], [7.0, 9.761, 11.476], [9.999, 0.286, 10.471], [3.315, 8.721, 13.14], [0.231, 9.739, 12.94], [1.903, 3.441, 6.986], [9.375, 6.293, 11.985], [0.908, 4.65, 6.463], [2.939, 4.086, 12.2], [4.18, 8.121, 11.92], [0.64, 10.018, 6.48], [0.274, 8.526, 5.989], [4.538, 0.976, 7.148], [0.317, 1.485, 9.748], [1.712, 7.989, 5.351], [7.976, 2.439, 11.472], [7.214, 5.844, 18.468], [2.531, 5.746, 21.717], [10.545, 2.403, 19.413], [10.504, 2.251, 21.51], [8.928, 9.705, 18.523], [2.532, 9.247, 21.72], [5.063, 2.196, 19.393], [5.295, 5.657, 19.381], [8.937, 1.341, 14.229], [10.332, 5.8, 19.229], [6.277, 7.536, 19.964], [3.997, 9.245, 23.117], [6.662, 0.502, 22.015], [7.777, 2.254, 21.718], [5.249, 5.752, 21.533], [6.662, 7.5, 22.016], [1.233, 4.069, 19.825], [5.292, 0.499, 23.49], [6.399, 2.363, 17.802], [8.108, 4.002, 23.534], [10.603, 9.148, 19.439], [6.419, 3.89, 19.851], [1.476, 2.29, 17.971], [7.774, 9.252, 21.72], [0.939, 3.587, 13.982], [3.997, 2.245, 23.117], [9.254, 2.251, 23.098], [10.546, 7.501, 23.465], [8.106, 0.503, 23.533], [10.503, 5.75, 21.51], [3.996, 5.746, 23.115], [5.249, 9.251, 21.534], [9.209, 7.475, 19.998], [2.75, 0.668, 17.28], [2.849, 7.495, 23.534], [0.765, 0.516, 19.905], [2.849, 3.996, 23.533], [5.293, 7.497, 23.49], [1.418, 0.496, 21.998], [9.599, 7.176, 17.632], [4.809, 9.025, 19.496], [1.417, 3.996, 21.995], [3.875, 2.482, 17.496], [2.849, 0.495, 23.538], [8.575, 6.036, 16.274], [9.254, 5.75, 23.098], [2.653, 4.01, 18.272], [3.913, 3.898, 19.782], [10.548, 3.997, 23.466], [9.23, 4.081, 19.782], [10.545, 0.5, 23.466], [5.293, 3.999, 23.491], [3.816, 7.264, 19.467], [5.25, 2.252, 21.534], [6.532, 0.761, 19.888], [6.381, 9.342, 18.302], [7.871, 3.845, 18.272], [1.228, 7.457, 19.723], [2.532, 2.244, 21.719], [7.846, 7.84, 18.603], [1.417, 7.497, 21.995], [9.253, 9.25, 23.098], [7.518, 0.603, 18.056], [7.776, 5.751, 21.718], [1.647, 5.762, 17.957], [9.578, 4.73, 17.458], [8.107, 7.5, 23.532], [6.662, 4.001, 22.016], [10.502, 9.25, 21.51], [4.297, 8.332, 17.37], [8.966, 1.994, 18.249], [5.928, 2.308, 14.245], [1.403, 7.99, 14.027], [2.503, 7.531, 17.824], [7.064, 0.026, 16.209], [10.031, 4.964, 13.251], [8.268, 4.654, 10.093], [10.174, 3.846, 11.674], [4.721, 0.267, 13.83], [7.201, 7.636, 16.505], [2.105, 7.581, 16.005], [7.252, 4.48, 16.3], [4.373, 5.176, 17.634], [3.422, 4.283, 14.824], [5.209, 3.628, 16.0], [1.795, 9.331, 18.102], [4.338, 0.122, 16.04], [1.559, 0.423, 15.757], [9.717, 6.253, 14.686], [5.83, 9.063, 16.224], [5.661, 8.838, 14.439], [6.793, 0.437, 12.586], [3.972, 0.369, 19.105], [8.461, 3.97, 13.685], [7.609, 2.184, 13.347], [0.655, 1.258, 14.074]]}, "run_times": ["melt and quench of 2 cells with the learned potential PET-MAD, 64 runs (168 atoms): 2,312 to 5,656 s each on 4 vCPUs (AMD EPYC, Intel Xeon).", "r²SCAN relaxation in VASP, 128 runs (168 atoms): 1,260 to 5,704 s each on 16 vCPUs (AMD EPYC, Intel Xeon).", "HSE06 single point in VASP, 4 runs (168 atoms): 2,047 to 4,325 s each on 16 vCPUs (AMD EPYC)."]}